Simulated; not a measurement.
{"formula": "Al2Se3", "space_group": "Cc", "property": "point defect", "of": {"defect": "Ti on Al's site", "site": ["Al", "4a", 0, 0.0657, 0]}, "method": {"name": "HSE06 supercell at one k-point, with the atoms held where r²SCAN left them after a search in PBEsol, and corrected for its size", "program": "VASP 6.6.1, with our DFT code for the band gap and the permittivities, and pydefect 0.10.1 for the correction", "known_error": "Twelve levels of V to Ni in five semiconductors, none an oxide or halide, lay 0.2 eV too near the valence band on average and up to 0.75."}, "notes": ["Each charge's spin was chosen at a k-point that splits degenerate levels, and in PBEsol unless another came close there, so a higher one may be the true one. Only the nearest neighbours are listed, so longer bonds may be left out.", "The remaining notes are on the crystal's structure and ground state.", "The gap in r²SCAN is typically 20 to 30% too narrow, by our tests."], "caution": "Some of these results are doubtful; see the notes after them.", "structure": {"cell": {"a": 11.824, "b": 6.78, "c": 7.392, "beta": 121.09}, "sites": [["Al", "4a", 0, 0.0657, 0], ["Al", "4a", 0.1589, 0.4035, 0.4879], ["Se", "4a", 0.0292, 0.4139, 0.1035], ["Se", "4a", 0.2021, 0.0889, 0.6288], ["Se", "4a", 0.3628, 0.4112, 0.1152]], "relaxed_in": "r²SCAN", "starting_structure": "a measured one from the Crystallography Open Database"}, "values": {"host_band_gap_eV": 2.89, "stable_charges": [1, 0, -1], "transition_levels": [{"charges": "+1/0", "above_valence_band_eV": 0.44, "below_conduction_band_eV": 2.45}, {"charges": "0/-1", "above_valence_band_eV": 2.06, "below_conduction_band_eV": 0.83}]}, "ground_state": {"method": "r²SCAN", "program": "our DFT code", "energy_above_hull_meV_per_atom": 0, "magnetic_order": "none"}, "notes_on_the_results": {"notes": ["Charges from +1 to −3 were calculated, in a supercell of 50 atoms whose images lie 10.2 Å apart. There, at one mean-value k-point, away from Γ, VASP relaxed 26 defect structures with PBEsol, and then, with r²SCAN, the best at each charge that the defect held. A relaxation stops, often at its first step in the second functional, once it is predicted to gain under 4 meV more in the first or 8 meV in the second, and that gain is counted. One that runs out of steps may have up to 50 meV left. The size correction (after Kumagai and Oba) uses a static permittivity of 7.2 to 10.3 by axis. Of two sites it is on the one that is lowest at a charge of +1, by 0.31 eV in PBEsol. Its other charges were started only there, and on another site its levels may differ.", "VASP then ran HSE06 on three of the defect's structures and on the perfect cell, with the atoms held. Those are the states that were stable in r²SCAN or might become so, with any other spin that lay lowest in PBEsol but that neither of the two could hold, and the hybrid hasn't tested any other charge. The valence-band top is the perfect cell's highest level, moved by r²SCAN's step from its k-point to the true top, and the gap of 2.9 eV is HSE06's by our DFT code.", "As the Fermi level rises through the gap, the defect's charge goes from +1 to 0, then −1. (+1/0) lies 0.44 eV above the valence-band top and 2.45 eV below the conduction-band bottom. (0/−1) lies 2.06 eV above the valence-band top and 0.83 eV below the conduction-band bottom.", "Counting from the valence-band top, the study from r²SCAN's energies, in the same gap, has (+1/0) at 0.78 eV; (0/−1) at 2.17 eV.", "At a charge of +1, it has 5 Se at 2.34 to 2.76 Å, where Al had 4 Se at 2.32 to 2.45 Å, and lies 0.5 Å off the site. At a charge of 0, with one unpaired electron and 90% of the atoms' spin on one Ti, it has 5 Se at 2.40 to 2.79 Å, where Al had 4 Se at 2.32 to 2.45 Å, and lies 0.6 Å off the site. At a charge of −1, with two unpaired electrons and 94% of the atoms' spin on one Ti, it has 5 Se at 2.52 to 2.93 Å, where Al had 4 Se at 2.32 to 2.45 Å, and lies 0.5 Å off the site.", "At a charge of −1 and −2 at least one starting structure didn't settle, or rearranged the whole cell, and is left out. Where Ti has a partly filled d or f shell, its levels are less sure, since its structures and spins come from semilocal functionals, and a hybrid too can misplace such a shell.", "HSE06 often makes so wide a gap too narrow, by a few tenths of an eV or, in the widest, by over 2 eV, so levels may lie further from one edge or both than is given, and one just inside the true gap may be missed."]}, "run_times": {"this_property": ["Our DFT code, r²SCAN single point (10 atoms, 36 k-points): 8 s on 4 vCPUs (AMD EPYC).", "Our DFT code, HSE06 single point with band energies (10 atoms, 36 k-points, bands at 5 k-points): 94 s on 16 vCPUs (AMD EPYC).", "Our DFT code, r²SCAN single point with band energies (10 atoms, 75 k-points, bands at 4 k-points): 13 s on 4 vCPUs (AMD EPYC).", "Our DFT code, r²SCAN DFPT Γ-point phonons, permittivity and Born charges with their ground state (10 atoms, 60 k-points, further k-points of its own for the field's response): 46 s on 16 vCPUs (AMD EPYC).", "pydefect, finite-size charge corrections, 30 runs: 2 to 3 s each on 4 vCPUs (AMD EPYC), summing to 73 s.", "Its runs, timed or not, include those on the perfect crystal, and the semilocal search for the defect's structures."]}}